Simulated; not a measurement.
{"formula": "Mg4PdAg", "space_group": "P4/mmm", "property": "plasma frequency and Fermi velocity", "method": {"name": "r²SCAN", "program": "The DFT code and BoltzTraP2 26.3.1", "known_error": "In our tests on 28 metals, its plasma frequencies missed the measured ones by 13% in the median and were mostly too high, most of all in the magnets Fe and FeSn, at 1.7 and 2.6 times the measured."}, "notes": ["BoltzTraP2 interpolated the bands from 1125 irreducible k-points. The sums over the Fermi surface are at 300 K, without spin–orbit coupling. The plasma frequency is Drude's, unscreened. All electrons are taken to have one mean free path λ, which isn't calculated. Correlations that make electrons heavier are left out."], "values": {"plasma_frequency_eV": 6.77, "rms_fermi_velocity_1e5_m_per_s": 10.8, "resistivity_times_mean_free_path_1e-16_ohm_m2": 12.0, "lowest_plasma_frequency_eV": 5.58, "highest_plasma_frequency_eV": 7.29, "resistivity_times_mean_free_path_along_best_axis_1e-16_ohm_m2": 10.4, "resistivity_times_mean_free_path_along_worst_axis_1e-16_ohm_m2": 17.2}, "structure": {"cell": {"a": 3.327, "c": 9.983}, "sites": [["Mg", "2g", 0, 0, 0.341], ["Mg", "2h", 0.5, 0.5, 0.1429], ["Pd", "1a", 0, 0, 0], ["Ag", "1d", 0.5, 0.5, 0.5]], "relaxed_in": "r²SCAN", "starting_structure": "a calculated one from the Alexandria database"}, "ground_state": {"method": "r²SCAN", "program": "dft", "energy_above_hull_meV_per_atom": 22, "magnetic_order": "none"}, "notes_on_the_results": {"notes": ["The plasma frequency is 7.29 eV in the ab plane and 5.58 along c, with a root mean square of 6.77. On their own k-mesh, these sums have 0.28 states per eV and atom at the Fermi level.", "The resistivity times λ is 10.4 × 10⁻¹⁶ Ω m² in the ab plane and 17.2 along c, with a harmonic mean of 12.0.", "The remaining notes are on the crystal's structure and ground state.", "The crystal lies 22 meV per atom above another structure of this formula, one built by analogy with a form of Tm₄PdAg, in space group F-43m."]}, "run_times": {"this_property": ["r²SCAN single point with band energies, 5 runs (6 atoms, 392 k-points): from 6 s (bands at 84 k-points) to 14 s (bands at 320 k-points) on 4 vCPUs (AMD EPYC), summing to 53 s.", "r²SCAN single point with band energies, 2 runs (6 atoms, 392 k-points): 4 s (bands at 459 k-points) and 6 s (bands at 1,125 k-points) on 16 vCPUs (AMD EPYC).", "BoltzTraP2, band interpolation and Boltzmann transport, 4 runs (6 atoms, 4 bands): from 8 s (192 irreducible k-points) to 16 s (1,125 irreducible k-points) on 4 vCPUs (Intel Xeon), summing to 43 s.", "Together these used 9.1 vCPU-minutes."]}}